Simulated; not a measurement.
{"material": "amorphous SiO₂/largely crystalline HfO₂ with an oxide layer of 75% Nd and 25% In", "family": "dipole layers between amorphous silica and largely crystalline hafnia", "design": {"dopant": "In", "codopant": "Nd", "share": 75}, "added_cations_1e14_per_cm2": {"In": 1.81, "Nd": 5.44}, "method": "Learned potentials made this structure. NEP89 quenched the two films, and PET-MAD relaxed them, and then, with every mass set to 25 u, melted the middle of the stack at 5000 K, held it at 3200 K for 4.5 ps, cooled it to 1400 K in 9 ps and then to 100 K, and relaxed it. r²SCAN in our DFT code at 500 eV (PAW, Γ point, dipole correction) then relaxed it for up to 12 steps, towards 0.12 eV/Å. Atoms tagged 0 stayed where the potentials put them, and those tagged 2 moved as one body. The undoped stacks' and crystalline oxides' values were calculated beforehand in our DFT code, with the same PAW files. A threshold shift is the vacuum step of a blank, which is the same stack with a layer of HfO₂, less this stack's. The learned potential is poor for open 4f shells, so it melted La in place of Nd, and only the DFT relaxation tells the two apart. There Nd is trivalent, with its 4f electrons held in the core, so their levels are left out of the gap.", "check_against_measurements": "This method missed its check: for six elements, differences between mean shifts were 0.32 V off, where 0.25 was allowed and predicting no change gives 0.44. That supports a large change's direction, and not its size. The other quantities are unchecked. No measured shift was compared for In. No measured shift was compared for Nd.", "limits": "There is no silicon channel, gate metal or fixed charge, and the layer was put at the interface by hand. The potentials have no explicit long-range electrostatics. PET-MAD's energies favour large dipoles more than r²SCAN's do, so it probably exaggerates differences between layers. The slab's free faces can set its gap. The melt's height is fixed by an assumed volume for each oxide, which the added thickness mostly repeats.", "note": "This is one small glass. Its step scatters from glass to glass by 0.6 to 1.2 V, depending on the layer, so only the mean of many is a prediction. A state's shares are as our DFT code divides it among the atoms, and another division would give other shares.", "caution": "Some of these results are doubtful; see the notes after them.", "zero_of_the_shifts": "The blank only adds HfO₂ to HfO₂, which should shift nothing, yet its vacuum step lies 0.26 ± 0.05 V from that of the stack with no layer, for an unknown cause. So the zero of these shifts is unsure by about that much, and those from the blank were mostly more negative than the measured ones.", "threshold_shift_of_all_cells_V": {"mean": -0.506, "standard_error": 0.07, "cells": 128, "mean_from_the_stack_with_no_layer": -0.242}, "r2SCAN": {"vacuum_step_hafnia_less_silica_eV": -1.327, "slab_gap_eV": 4.074, "highest_filled_state_shares": {"O": 0.96, "Si": 0.02, "Hf": 0.01, "In": 0.0, "Nd": 0.01}, "lowest_empty_state_shares": {"O": 0.42, "Si": 0.0, "Hf": 0.55, "In": 0.01, "Nd": 0.02}, "threshold_shift_V": -0.101, "largest_force_left_eV_per_angstrom": 0.098, "dopants": {"In": {"effective_coordination_number": 5.39, "oxygen_bond_angstrom": 2.161, "share_of_its_oxygens_on_Si": 0.22, "share_of_its_oxygens_on_Hf": 0.78}, "Nd": {"effective_coordination_number": 5.25, "oxygen_bond_angstrom": 2.41, "share_of_its_oxygens_on_Si": 0.38, "share_of_its_oxygens_on_Hf": 0.62}}, "Si_O_Si_bridges": 42, "oxygens_on_one_Si": 12, "O_O_bonds": 0}, "structure_from_the_learned_potentials": {"cell_angstrom": [10.5, 10.5, 29.0], "elements": "O Si Si Si O O O Si O O O Si Si O Si O Si Si Si O Si O O Si O O O Si Si O O O O O Si O O Si O O Si O O O O Si O O Si O O O O Si O Si O O O Si Si O O Si O O O O O O O O O O O O O O O Hf O O O Hf O O O Hf O O Hf O Hf O O O O Hf O O O Hf O O Hf O O Hf Hf Hf O O O Hf O Hf O O O O O Hf Hf Hf Hf O O O Hf Hf O O Hf O O O Hf Hf Hf O Hf O O O O O O O In O Nd Nd Nd O Nd O O O O O O Nd In Nd", "tags": "00111100000110111001000110100110001110100111110011010100111110001101111012212111111212121221211121122221122121122121221212122111122212221121222111111111111111111111", "positions_angstrom": [[3.377, 3.662, 5.726], [4.443, 4.417, 6.71], [7.265, 6.601, 8.874], [8.446, 3.887, 15.555], [9.198, 0.239, 15.093], [9.965, 6.752, 11.806], [4.053, 10.207, 8.175], [3.452, 9.07, 7.172], [10.32, 10.194, 5.54], [0.429, 7.787, 6.823], [9.6, 4.135, 7.037], [3.703, 0.098, 12.133], [4.898, 0.27, 9.433], [0.727, 4.237, 5.082], [6.34, 4.722, 11.726], [2.304, 0.701, 11.567], [9.79, 8.047, 12.879], [1.226, 7.245, 8.171], [0.24, 4.218, 8.156], [4.139, 9.406, 15.76], [5.361, 7.169, 6.654], [0.87, 9.965, 7.994], [9.397, 2.346, 5.049], [9.744, 7.794, 10.491], [0.694, 1.484, 9.746], [4.699, 8.564, 6.268], [7.788, 2.484, 9.254], [9.644, 3.925, 5.451], [10.428, 0.563, 8.67], [5.747, 8.503, 13.548], [9.032, 0.04, 9.261], [4.219, 6.012, 6.587], [7.773, 5.666, 7.682], [6.551, 6.678, 5.662], [1.599, 2.034, 10.987], [5.11, 4.286, 10.668], [9.809, 4.117, 9.541], [0.819, 9.331, 6.494], [6.997, 1.609, 14.189], [2.749, 7.837, 8.009], [1.814, 3.294, 5.929], [8.367, 7.566, 9.604], [0.669, 2.664, 12.15], [3.394, 9.406, 13.206], [6.629, 6.313, 12.182], [4.323, 8.621, 14.328], [6.019, 4.172, 6.317], [0.948, 5.666, 8.267], [7.719, 0.888, 9.769], [6.47, 0.115, 9.087], [9.992, 1.498, 7.416], [9.781, 9.078, 11.558], [1.41, 1.772, 5.518], [4.141, 3.367, 9.749], [2.364, 9.515, 6.044], [7.235, 5.285, 6.172], [4.49, 1.314, 12.812], [2.644, 3.208, 10.445], [0.529, 7.808, 9.534], [8.231, 3.876, 9.965], [6.816, 7.286, 13.478], [4.112, 3.984, 8.235], [5.928, 7.349, 8.182], [10.37, 1.303, 5.835], [7.235, 5.272, 9.893], [7.776, 3.777, 11.552], [1.483, 3.366, 7.527], [7.675, 0.881, 11.348], [4.49, 10.024, 10.814], [8.262, 8.068, 13.449], [3.73, 7.175, 14.771], [8.346, 4.826, 5.056], [4.571, 3.628, 19.658], [3.39, 5.162, 22.134], [10.389, 10.411, 22.131], [9.095, 1.095, 20.25], [6.889, 7.689, 21.943], [1.272, 5.966, 15.402], [10.386, 4.856, 18.915], [3.324, 8.037, 19.78], [4.719, 6.473, 20.215], [1.525, 1.037, 20.35], [6.931, 9.666, 16.835], [10.39, 3.688, 23.519], [8.646, 6.452, 20.195], [8.638, 2.394, 23.891], [0.188, 1.839, 18.287], [1.639, 1.025, 22.413], [6.518, 1.442, 18.15], [5.138, 7.647, 23.899], [3.39, 3.686, 23.516], [4.658, 1.855, 9.601], [5.141, 1.024, 22.413], [0.147, 7.073, 17.618], [1.795, 6.372, 20.327], [2.755, 4.298, 17.51], [3.388, 2.435, 21.93], [5.247, 2.582, 14.085], [5.118, 1.243, 20.359], [1.643, 4.834, 23.95], [3.389, 10.408, 22.128], [8.639, 6.28, 22.431], [1.639, 2.394, 23.884], [6.9, 6.71, 14.987], [3.226, 5.097, 19.402], [8.64, 10.091, 23.947], [10.39, 5.164, 22.138], [0.017, 7.255, 19.629], [10.388, 8.944, 23.526], [2.907, 2.445, 16.297], [9.253, 8.878, 19.471], [5.139, 2.393, 23.885], [10.382, 2.439, 21.932], [6.48, 2.745, 19.6], [5.14, 4.833, 23.949], [10.49, 1.203, 16.307], [10.38, 7.691, 21.944], [8.637, 7.648, 23.906], [8.382, 3.588, 19.805], [6.888, 2.437, 21.931], [9.3, 3.812, 14.174], [8.639, 1.027, 22.416], [0.032, 10.445, 19.317], [5.142, 6.276, 22.427], [6.891, 3.686, 23.518], [7.304, 6.947, 17.798], [1.913, 3.606, 19.978], [6.523, 4.39, 18.269], [0.785, 5.017, 17.034], [3.39, 8.942, 23.522], [6.891, 5.162, 22.135], [1.641, 10.089, 23.944], [10.344, 2.96, 19.906], [5.138, 10.089, 23.945], [1.637, 7.648, 23.897], [8.641, 4.835, 23.951], [8.278, 5.253, 18.531], [3.284, 2.011, 19.853], [6.89, 8.942, 23.525], [8.799, 2.526, 16.432], [1.64, 6.277, 22.427], [6.89, 10.409, 22.131], [3.387, 7.687, 21.942], [10.488, 9.939, 17.309], [3.3, 1.278, 18.011], [3.143, 6.861, 18.133], [4.724, 9.204, 19.04], [5.695, 4.193, 13.092], [4.931, 0.02, 17.388], [4.848, 1.767, 15.957], [6.967, 8.424, 19.593], [5.512, 5.704, 16.427], [1.859, 8.157, 15.998], [1.429, 8.864, 19.612], [8.663, 8.396, 16.094], [0.189, 8.236, 14.173], [0.889, 3.29, 15.94], [9.106, 5.042, 16.569], [1.817, 0.92, 15.618], [6.824, 3.998, 15.542], [3.353, 3.489, 14.617], [8.932, 1.601, 12.975], [7.279, 1.135, 16.172], [1.234, 4.32, 13.773]]}, "structure_after_r2SCAN": {"cell_angstrom": [10.5, 10.5, 29.0], "elements": "O Si Si Si O O O Si O O O Si Si O Si O Si Si Si O Si O O Si O O O Si Si O O O O O Si O O Si O O Si O O O O Si O O Si O O O O Si O Si O O O Si Si O O Si O O O O O O O O O O O O O O O Hf O O O Hf O O O Hf O O Hf O Hf O O O O Hf O O O Hf O O Hf O O Hf Hf Hf O O O Hf O Hf O O O O O Hf Hf Hf Hf O O O Hf Hf O O Hf O O O Hf Hf Hf O Hf O O O O O O O In O Nd Nd Nd O Nd O O O O O O Nd In Nd", "tags": "00111100000110111001000110100110001110100111110011010100111110001101111012212111111212121221211121122221122121122121221212122111122212221121222111111111111111111111", "positions_angstrom": [[3.377, 3.662, 5.726], [4.443, 4.417, 6.71], [7.255, 6.591, 8.876], [8.428, 3.29, 15.368], [9.207, -0.231, 14.811], [9.895, 6.626, 11.706], [4.053, 10.207, 8.175], [3.452, 9.07, 7.172], [10.32, 10.194, 5.54], [0.429, 7.787, 6.823], [9.6, 4.135, 7.037], [3.776, -0.214, 11.965], [5.0, 0.212, 9.366], [0.727, 4.237, 5.082], [6.284, 4.542, 11.75], [2.423, 0.361, 11.25], [9.759, 7.794, 12.898], [1.226, 7.245, 8.171], [0.24, 4.218, 8.156], [3.934, 8.93, 15.66], [5.361, 7.169, 6.654], [0.87, 9.965, 7.994], [9.397, 2.346, 5.049], [9.714, 7.757, 10.487], [0.756, 1.494, 9.655], [4.699, 8.564, 6.268], [7.807, 2.498, 9.177], [9.644, 3.925, 5.451], [10.428, 0.563, 8.67], [5.745, 8.264, 13.619], [9.068, 0.054, 9.328], [4.219, 6.012, 6.587], [7.773, 5.666, 7.682], [6.551, 6.678, 5.662], [1.712, 1.776, 10.92], [5.101, 4.232, 10.628], [9.82, 4.097, 9.545], [0.819, 9.331, 6.494], [7.028, 1.15, 13.997], [2.749, 7.837, 8.009], [1.814, 3.294, 5.929], [8.338, 7.589, 9.596], [0.747, 2.18, 12.149], [3.422, 9.06, 12.986], [6.525, 6.127, 12.175], [4.22, 8.248, 14.188], [6.019, 4.172, 6.317], [0.948, 5.666, 8.267], [7.698, 0.91, 9.671], [6.534, 0.125, 8.862], [9.992, 1.498, 7.416], [9.743, 8.969, 11.678], [1.41, 1.772, 5.518], [4.16, 3.284, 9.724], [2.364, 9.515, 6.044], [7.235, 5.285, 6.172], [4.436, 1.024, 12.721], [2.701, 3.046, 10.495], [0.501, 7.816, 9.531], [8.222, 3.878, 9.941], [6.776, 7.032, 13.486], [4.112, 3.984, 8.235], [5.928, 7.349, 8.182], [10.37, 1.303, 5.835], [7.254, 5.263, 9.864], [7.743, 3.706, 11.506], [1.483, 3.366, 7.527], [7.496, 0.852, 11.228], [4.72, 9.835, 10.704], [8.244, 7.765, 13.493], [3.679, 6.755, 14.528], [8.346, 4.826, 5.056], [4.473, 2.942, 19.495], [3.28, 4.435, 21.891], [10.278, 9.684, 21.888], [9.008, 0.396, 20.012], [6.778, 6.963, 21.701], [1.279, 5.42, 15.294], [10.287, 4.238, 18.73], [3.241, 7.364, 19.552], [4.636, 5.794, 19.986], [1.437, 0.319, 20.111], [6.932, 9.045, 16.662], [10.28, 2.961, 23.277], [8.503, 5.777, 19.971], [8.528, 1.668, 23.648], [0.113, 1.184, 18.079], [1.529, 0.298, 22.171], [6.467, 0.832, 17.905], [5.028, 6.92, 23.656], [3.28, 2.96, 23.274], [4.73, 1.789, 9.59], [5.031, 0.297, 22.171], [0.035, 6.471, 17.41], [1.704, 5.695, 20.086], [2.702, 3.64, 17.356], [3.278, 1.709, 21.688], [5.334, 2.198, 13.986], [5.009, 0.542, 20.112], [1.533, 4.108, 23.708], [3.279, 9.682, 21.885], [8.529, 5.553, 22.188], [1.528, 1.667, 23.642], [6.882, 6.302, 14.914], [3.153, 4.41, 19.211], [8.529, 9.364, 23.705], [10.28, 4.437, 21.895], [-0.094, 6.57, 19.418], [10.278, 8.217, 23.284], [2.922, 1.853, 16.109], [9.132, 8.194, 19.155], [5.029, 1.666, 23.643], [10.272, 1.713, 21.69], [6.376, 2.086, 19.375], [5.03, 4.107, 23.706], [10.478, 0.635, 16.075], [10.27, 6.964, 21.702], [8.526, 6.921, 23.663], [8.282, 2.913, 19.575], [6.778, 1.711, 21.688], [9.304, 3.195, 14.01], [8.528, 0.3, 22.174], [-0.066, 9.762, 19.056], [5.031, 5.549, 22.184], [6.78, 2.96, 23.276], [7.187, 6.276, 17.604], [1.808, 2.923, 19.775], [6.389, 3.747, 18.062], [0.732, 4.425, 16.869], [3.279, 8.216, 23.28], [6.781, 4.436, 21.893], [1.53, 9.363, 23.702], [10.248, 2.296, 19.686], [5.028, 9.362, 23.703], [1.526, 6.921, 23.655], [8.531, 4.109, 23.709], [8.161, 4.567, 18.304], [3.175, 1.326, 19.625], [6.779, 8.215, 23.282], [8.74, 1.949, 16.288], [1.529, 5.55, 22.185], [6.78, 9.682, 21.888], [3.277, 6.96, 21.7], [10.475, 9.307, 17.031], [3.246, 0.621, 17.781], [3.058, 6.22, 17.892], [4.693, 8.494, 18.845], [5.623, 3.921, 13.062], [4.936, -0.594, 17.248], [4.846, 1.218, 15.755], [6.881, 7.657, 19.402], [5.46, 5.166, 16.192], [1.83, 7.57, 15.919], [1.331, 8.175, 19.368], [8.661, 7.71, 16.073], [0.177, 7.78, 14.194], [0.858, 2.73, 15.767], [9.071, 4.461, 16.37], [1.783, 0.415, 15.343], [6.811, 3.491, 15.342], [3.4, 3.073, 14.56], [8.986, 1.103, 12.809], [7.288, 0.478, 15.918], [1.33, 3.776, 13.707]]}, "notes_on_the_results": {"known_limit": "Where our DFT code holds a lanthanide's 4f shell in the core, it uses pslibrary's PAW files with an added f projector. That projector was set by agreement with VASP, so a repeat in VASP isn't wholly independent. "}, "run_times": ["melt and quench of 2 cells with the learned potential PET-MAD, 64 runs (164 atoms): 2,383 to 6,488 s each on 4 vCPUs (AMD EPYC, Intel Xeon).", "r²SCAN relaxation in our DFT code, 128 runs (164 atoms): 178 to 1,226 s each on 16 vCPUs (AMD EPYC, Intel Xeon).", "HSE06 single point in our DFT code, 4 runs (164 atoms): 500 to 1,017 s each on 16 vCPUs (AMD EPYC, Intel Xeon)."]}